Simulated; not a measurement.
{"formula": "Rb2NaScAt6", "space_group": "Fm-3m", "property": "spin–orbit splittings at the band edges", "method": {"name": "r²SCAN with spin–orbit coupling", "program": "dft", "known_error": "In our tests on 11 semiconductors with no atom heavier than tellurium, r²SCAN's split-off energies were typically 5% under the measured ones (in Carrier and Wei, arXiv:cond-mat/0403409), while its gaps are usually too narrow, and its spin splittings have had only one test against measurement (Sakano et al., arXiv:1205.3005)."}, "notes": ["The bands, and so the gap, were made self-consistent with spin–orbit coupling, with no atom moved.", "The crystal has an inversion, which with time reversal keeps every level twofold, so no band's spins are split.", "The remaining notes are on the crystal's structure and ground state.", "Nearly all the compounds of At from which the hull is built are copies of like elements' compounds, so a missing competing phase is likelier than usual.", "Spin–orbit coupling, left out unless a result names it, is strong in At. In our r²SCAN tests it raised four astatides' formation energies by 0.2 eV per At atom, lowered KAtF₄'s by as much, and narrowed the astatides' gaps by up to 0.9 eV.", "The gap in r²SCAN+rVV10 is typically 20 to 30% too narrow, by our tests.", "With spin–orbit coupling a gap in r²SCAN+rVV10 is usually too narrow, so it needn't be nearer the real one than the gap without."], "caution": "Some of these results are doubtful; see the notes after them.", "structure": {"cell": {"a": 12.159}, "sites": [["Rb", "8c", 0.25, 0.25, 0.25], ["Na", "4a", 0, 0, 0], ["Sc", "4b", 0.5, 0.5, 0.5], ["At", "24e", 0.257, 0, 0]], "relaxed_in": "r²SCAN+rVV10", "starting_structure": "a guess, made by putting other elements into another crystal's structure, with its cell estimated from like compounds, by learned potentials and a fit to DFT's volumes"}, "values": {"r²SCAN_gap_without_the_coupling_eV": 2.18, "r²SCAN_gap_with_the_coupling_eV": 1.72, "valence_top_at": "Γ", "conduction_bottom_at": "Γ", "valence_spin_splitting_meV": 0, "valence_spin_splitting_coefficient_α_eV_Å": 0, "conduction_spin_splitting_meV": 0, "conduction_spin_splitting_coefficient_α_eV_Å": 0}, "ground_state": {"method": "r²SCAN+rVV10", "program": "dft", "energy_above_hull_meV_per_atom": 45, "magnetic_order": "none"}, "notes_on_the_results": {"notes": ["Without the coupling, the valence edge at Γ is a threefold level. With it, the second pair of levels there lies under 1 meV lower than the first, and the third 84 meV lower. The closest fit to one threefold level has a split-off energy of 84 meV. That doesn't count as a value, since without the coupling another level lies 380 meV lower, and the coupling here may be strong enough to mingle the two.", "Without the coupling, the conduction edge isn't a threefold level that lies clear of the other bands, so it gets no split-off energy."]}, "run_times": {"this_property": ["r²SCAN single point, 2 runs (10 atoms): 11 s (3×3×3 k-mesh) and 23 s (5×5×5 k-mesh) on 4 vCPUs (Intel Xeon).", "r²SCAN single point with band energies, 2 runs (10 atoms, 3×3×3 k-mesh): 21 s (bands at 10 k-points) and 33 s (bands at 22 k-points) on 4 vCPUs (Intel Xeon).", "r²SCAN+SOC single point with band energies (10 atoms, 3×3×3 k-mesh, with a search for the band edges over many further k-points): 2.5 min on 16 vCPUs (Intel Xeon).", "Together these used 46 vCPU-minutes."]}}